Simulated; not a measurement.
{"formula": "NdSmO2Se", "space_group": "P3m1", "property": "relaxed structure and formation energy", "method": {"name": "r²SCAN", "program": "our DFT code", "known_error": "On compounds of trivalent lanthanides with 4f in the core in our tests, it missed measured volumes by 1.5% and five formation enthalpies by 0.1 eV per atom on average. Its competing phases and elements may have used any of our builds. Put on one zero, their energies agreed within 0.13 meV per atom in nine of ten, but about one magnetic run in fifty ended in another state."}, "notes": ["A learned potential took the relaxation's first steps, and DFT finished it. No distortion of lower symmetry was looked for, except any that an order of spins or orbitals brings, so the crystal may be unstable against one.", "The hull is built from a list of measured and predicted phases of these elements, in the same method. Most of those were relaxed by a learned potential and then loosely by DFT, which in a few left the potential's cell as it was.", "A label such as O1 counts that element's sites, in the structure's order.", "The formation energy is relative to double hcp Nd, rhombohedral Sm, O₂ molecules and trigonal Se.", "Our list of phases has no other structure of this formula, so none was compared.", "Nd and Sm are calculated as trivalent, with their 4f electrons held in the core, so those moments and levels are left out. Their PAW files are pslibrary's, regenerated with an added f projector that was set by agreement with VASP.", "Holding 4f in the core leaves false steps in formation energy from one lanthanide to the next. In our tests against measurement, and relative to La₂O₃, the sesquioxides in plain r²SCAN are bound too weakly by 0.4 eV for each Pr, 0.25 for Nd and 0.1 for Sm, and too strongly by up to 0.1 for Tb to Er and 0.2 for Tm. Gd's and Lu's, with 4f in the valence, are 0.15 and 0.2 too weak on that scale. The steps are smaller in alloys. The energy above the hull mostly cancels these steps. A frozen 4f shell overstates the lanthanides' contraction. In our r²SCAN tests against measured cells, insulators' volumes were typically 2% too large with Pr or Nd and 1 to 2% too small with Dy to Tm, against 0.5% too large with Y, La or Lu. Sm's empty 4f level may really lie below the conduction band, and narrow the gap.", "The gap in r²SCAN is usually too narrow, unless a real 4f level lies inside it."], "structure": {"cell": {"a": 3.971, "c": 6.991}, "sites": [["Nd", "1a", 0, 0, 0], ["Sm", "1b", "1/3", "2/3", 0.4221], ["O", "1a", 0, 0, 0.34], ["O", "1b", "1/3", "2/3", 0.0893], ["Se", "1c", "2/3", "1/3", 0.7083]], "relaxed_in": "r²SCAN", "before_relaxation": {"source": "a calculated one from the Open Quantum Materials Database", "space_group": "P3m1", "cell": {"a": 3.958, "c": 6.954}, "sites": [["Nd", "1a", 0, 0, 0], ["Sm", "1b", "1/3", "2/3", 0.4238], ["O", "1a", 0, 0, 0.3413], ["O", "1b", "1/3", "2/3", 0.0886], ["Se", "1c", "2/3", "1/3", 0.7093]]}}, "values": {"formation_energy_eV_per_atom": -3.334, "energy_above_hull_meV_per_atom": 3, "band_gap_eV": 2.51, "gap_is_direct": false, "least_direct_gap_eV": 3.05, "density_g_per_cm3": 7.05, "volume_Å3_per_atom": 19.09, "magnetic_order_without_4f_moments": "none", "dimensions_of_bonding": 3, "is_polar": true, "nearest_neighbours_Å": {"Sm–O": 2.33, "Nd–O": 2.38, "Sm–Se": 3.04}, "neighbours": {"Nd": "4 O at 2.38 Å and 3 Se at 3.07 Å", "Sm": "4 O (1 at 2.33 and 3 at 2.36 Å) and 3 Se at 3.04 Å", "O1": "3 Sm at 2.36 Å and 1 Nd at 2.38 Å", "O2": "1 Sm at 2.33 Å and 3 Nd at 2.38 Å", "Se": "3 Sm at 3.04 Å and 3 Nd at 3.07 Å"}, "shortest_distances_of_other_pairs_Å": {"Nd–Sm": 3.74, "Nd–Nd": 3.97, "Sm–Sm": 3.97}, "lowest_mixture_of_other_formulas": [{"formula": "Nd2O2Se", "space_group": "P-3m1", "share_of_atoms": 0.5, "formation_energy_eV_per_atom": -3.303, "structure_is_from": "the Materials Project"}, {"formula": "Sm2O2Se", "space_group": "P-3m1", "share_of_atoms": 0.5, "formation_energy_eV_per_atom": -3.37, "structure_is_from": "the Materials Project"}], "energy_above_that_mixture_meV_per_atom": 3}, "notes_on_the_results": {"notes": ["Through its 4 O and 3 Se, Nd shares edges with 6 Nd and 6 Sm, and corners with 3 Sm. Through its 4 O and 3 Se, Sm shares edges with 6 Nd and 6 Sm, and corners with 3 Nd.", "No moments survive from a start with parallel spins.", "The band gap is indirect, from A to K. The least direct gap lies at Γ."]}, "run_times": {"relaxation_and_ground_state": ["The learned potential PET-OMat, first guess at the structure, which DFT may not use (5 atoms): 8 s on 4 vCPUs (Intel Xeon).", "Our DFT code, r²SCAN single point, 2 runs (5 atoms): 12 s (144 k-points, spin-polarised) and 16 s (450 k-points) on 4 vCPUs (Intel Xeon).", "Our DFT code, r²SCAN relaxation (5 atoms, 144 k-points, 6 steps): 15 s on 4 vCPUs (Intel Xeon).", "Our DFT code, r²SCAN single point with band energies, 2 runs (5 atoms, 144 k-points): 6 s (bands at 11 k-points) and 19 s (bands at 77 k-points) on 4 vCPUs (Intel Xeon).", "Together these used 5.1 vCPU-minutes."]}}